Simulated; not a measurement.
{"formula": "Ba2ErNbO6", "space_group": "Fm-3m", "property": "elastic stiffness", "method": {"name": "r²SCAN, from the stresses under strains of about 1% with the atoms relaxed, at 0 K", "program": "our DFT code", "known_error": "In our tests of r²SCAN on semiconductors and insulators without moments, the bulk modulus was typically 6% from the measured one (167 crystals), and the shear modulus 4%, mostly too high (57)."}, "notes": ["The constants are the independent ones, in Voigt's notation.", "The first three moduli are a polycrystal's, as Hill's means of Reuss's and Voigt's bounds, and they give the sound speeds and the Debye temperature. The hydrostatic bulk modulus is a single crystal's, in the limit of zero pressure. The minimum conductivity is Cahill's estimate of what vibrations alone would carry in the same solid fully disordered, at high temperature, and isn't the crystal's.", "An elastically stable crystal can still have unstable vibrations.", "With 4f held in the core, any softening from those electrons' order or their response to a strain is left out. In our tests on 19 such crystals of trivalent lanthanides, eight of them elements, the bulk modulus was typically 4% from the measured one.", "The remaining notes are on the crystal's structure and ground state.", "Er is calculated as trivalent, with its 4f electrons held in the core, so their moment and levels are left out. Its PAW file is pslibrary's, regenerated with an added f projector that was set by agreement with VASP.", "The gap in r²SCAN is usually too narrow, but the 4f levels that are left out, above all Pr's and Tb's, can really lie inside a wide gap, and make the real one narrower still."], "structure": {"cell": {"a": 8.419}, "sites": [["Ba", "8c", 0.25, 0.25, 0.25], ["Er", "4a", 0, 0, 0], ["Nb", "4b", 0.5, 0.5, 0.5], ["O", "24e", 0.2629, 0, 0]], "relaxed_in": "r²SCAN", "starting_structure": "a calculated one from the Materials Project"}, "values": {"bulk_modulus_GPa": 154, "shear_modulus_GPa": 91.0, "young_modulus_GPa": 228, "poisson_ratio": 0.25, "elastically_stable": true, "elastic_constants_GPa": {"C11": 307, "C12": 77.4, "C44": 77.8}, "density_g_per_cm3": 7.02, "hydrostatic_bulk_modulus_GPa": 154, "bulk_modulus_bounds_GPa": [154, 154], "shear_modulus_bounds_GPa": [89.3, 92.6], "universal_anisotropy_index": 0.19, "bulk_over_shear_modulus": 1.69, "young_moduli_along_x_y_z_GPa": [276, 276, 276], "linear_compressibilities_along_x_y_z_per_TPa": [2.16, 2.16, 2.16], "longitudinal_sound_speed_km_per_s": 6.26, "transverse_sound_speed_km_per_s": 3.6, "mean_sound_speed_km_per_s": 4.0, "debye_temperature_K": 483, "minimum_lattice_thermal_conductivity_W_per_m_K": 1.2}, "ground_state": {"method": "r²SCAN", "program": "our DFT code", "energy_above_hull_meV_per_atom": 0, "magnetic_order_without_4f_moments": "none"}, "run_times": {"this_property": ["Our DFT code, r²SCAN relaxation in a fixed cell for the elastic constants, 2 runs (10 atoms, 5×5×5 k-mesh, 4 steps): 18 to 23 s each on 4 vCPUs (AMD EPYC)."]}}